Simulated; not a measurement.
{"formula": "UMnB4", "space_group": "Pbam", "property": "orbital make-up of the electronic states", "method": {"name": "r²SCAN, with Löwdin's projections of the states", "program": "our DFT code", "known_error": "In our tests on 61 crystals, our DFT code and VASP agreed within 0.05 eV on a centre and 1 point on a share nine times in ten, but another choice of orbitals often changes a share by 10 to 60% of itself, and typically moves a centre by 0.1 eV, or by 0.3 for an early metal's d and 0.7 for a metal's p."}, "notes": ["Our DFT code projects the states on free atoms' orbitals, made orthogonal by Löwdin's method, and our own script averages over energy, so counts and shares are approximate.", "A shell's centre is the mean energy of the middle 80% of its filled states, over all its element's atoms, and its marks are the means around their 10% and 90% points. Its count includes its share of the bonds, so a formally empty shell has one too.", "Energies are from the Fermi level, and states are counted down to −12 eV, or −17 for U 6d and B 2p. A shell may have gaps between its marks, so its centre is a mean and needn't be a level. Weight in a distant band can pull a mark far out, and the centre too.", "In reality the 5f states of U are much changed by spin–orbit coupling and by correlation, which are left out, so their figures are only a rough guide.", "Densities of states are of both spins, and are converged to about 5%, except beside narrow peaks and in dips. Those at the Fermi level are averaged over about 0.1 eV, so beside a steep edge they take in its tail.", "The rest of the states lies in shells that aren't named, such as most elements' outer s, or in no orbital, as between the atoms. Most metals' empty p shells aren't projected on, so their neighbours' counts and shares take in part of that weight.", "The d shell of U is wide enough to take in part of the neighbours' states, so its weight in the filled states and at the Fermi level can be too high.", "The remaining notes are on the crystal's structure and ground state.", "A partly filled 5f shell has several states in r²SCAN, and a calculation can end in one that is up to 0.1 eV per atom above the lowest, with another gap and another ranking of the magnetic orders. In our tests, r²SCAN's volumes for metals with moments on uranium ran from 4% too small to 7% too large.", "DFT can miss strong correlation in the 5f bands of uranium, so the real states at the Fermi level may be quite different.", "r²SCAN can give a metal moments that are too large, or that the real one lacks, and can choose the wrong order."], "caution": "The crystal's structure or ground state is in some doubt; see the notes after the results.", "values": {"filled_shells": {"U 6d": {"electrons_per_atom": 2.8, "centre_eV": -4.44, "lower_mark_eV": -10.1, "upper_mark_eV": -1.1}, "U 5f": {"electrons_per_atom": 2.8, "centre_eV": -1.07, "lower_mark_eV": -4.0, "upper_mark_eV": -0.2}, "Mn 3d": {"electrons_per_atom": 5.7, "centre_eV": -2.31, "lower_mark_eV": -5.1, "upper_mark_eV": -0.6}, "B 2p": {"electrons_per_atom": 2.4, "centre_eV": -4.55, "lower_mark_eV": -9.4, "upper_mark_eV": -1.9}}, "states_at_the_fermi_level_per_eV_per_atom": 0.32, "mean_states_per_eV_per_atom_in_ranges_from_the_fermi_level": {"−1.5 to 0 eV": 0.53, "−0.3 to 0 eV": 0.55, "0 to 0.3 eV": 0.54, "0 to 1.5 eV": 0.91}, "shares_at_the_fermi_level_percent": {"U 5f": 63, "Mn 3d": 20, "B 2p": 9, "U 6d": 6, "the rest": 2}, "states_at_the_fermi_level_per_eV_per_atom_of_its_element": {"U 6d": 0.12, "U 5f": 1.22, "Mn 3d": 0.38, "B 2p": 0.045}}, "structure": {"cell": {"a": 5.869, "b": 11.371, "c": 3.482}, "sites": [["U", "4g", 0.1274, 0.1504, 0], ["Mn", "4g", 0.1348, 0.4101, 0], ["B", "4h", 0.0257, 0.6911, 0.5], ["B", "4h", 0.113, 0.5457, 0.5], ["B", "4h", 0.1359, 0.9664, 0.5], ["B", "4h", 0.2161, 0.8129, 0.5]], "relaxed_in": "r²SCAN", "starting_structure": "a calculated one from the Materials Project"}, "ground_state": {"method": "r²SCAN", "program": "our DFT code", "energy_above_hull_meV_per_atom": 11, "magnetic_order": "antiferromagnetic"}, "notes_on_the_results": {"notes": ["Within 1.5 eV of the Fermi level the density of states, per eV and atom and averaged over about 0.1 eV, is highest (1.74) at +1.40 eV. Within 1.5 eV of the Fermi level it is lowest (0.32) at the Fermi level.", "The remaining notes are on the crystal's structure and ground state.", "The ground state's moments on uranium are the spins alone, without the orbital moments that spin–orbit coupling brings. The real moments on uranium, and their order, may be quite different, and in many such metals they vanish.", "Spin–orbit coupling takes the ground state's density of states at the Fermi level from 0.32 to 0.48 per eV per atom."]}, "run_times": {"this_property": ["Our DFT code, r²SCAN single point with density of states (48 atoms, 90 k-points, 660-point k-mesh for the density of states, spin-polarised): 6.3 min on 16 vCPUs (AMD EPYC)."]}}